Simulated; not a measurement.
{"formula": "WSi2", "space_group": "P6_222", "property": "infrared spectrum", "method": {"name": "r²SCAN, from the harmonic vibrations at Γ and the Born charges", "program": "dft", "known_error": "In our tests of r²SCAN on 200 measured infrared and Raman lines of 41 crystals, half of the frequencies were within 1.6% and nine in ten within 7%, soft ones worst, but no intensity was compared with a measurement."}, "notes": ["The lines are at their harmonic, transverse frequencies. Stability away from Γ wasn't calculated. Only some are described one by one, mostly the strongest. Intensities are areas, averaged over directions and for a mole of the formula as it's written. A relative one has the largest as 100, and is null where symmetry forbids the line. Brackets give the direction of the field that is absorbed. Only the main shares of the kinetic energy are given. A line with no motion named may still stretch bonds.", "The values leave out spin–orbit coupling.", "The remaining notes are on the crystal's structure and ground state.", "A real form can lie above another if it is made at high pressure or temperature. DFT can also misrank two forms, as r²SCAN puts rutile above anatase, and hcp Co above bcc.", "In an intermetallic compound, boride, carbide or silicide of a transition metal, the gap in r²SCAN can be too wide as well as too narrow."], "caution": "Some of these results are doubtful; see the notes after them.", "values": {"infrared_active_lines": 6, "strongest_line_cm-1": null}, "structure": {"cell": {"a": 4.579, "c": 6.609}, "sites": [["W", "3c", 0.5, 0, 0], ["Si", "6i", 0.1636, 0.3272, 0]], "relaxed_in": "r²SCAN", "starting_structure": "a calculated one from the Materials Project"}, "ground_state": {"method": "r²SCAN", "program": "dft", "energy_above_hull_meV_per_atom": 72, "magnetic_order": "none"}, "notes_on_the_results": {"notes": ["In r²SCAN the gap is only 0.13 eV, under the 0.3 eV that we ask of an infrared spectrum. So the spectrum's numbers are only as calculated, and none but the number of lines counts as a value.", "By symmetry, the optical modes are A1 + 4E2, seen in Raman spectra alone; 2A2, seen in infrared spectra alone; 4E1, seen in both Raman and infrared spectra; and 3B1 + 2B2, seen in neither.", "The second strongest line, at 356 cm⁻¹, is 87% as strong as the strongest, so a small error could make them change places.", "The Born charges, as means over directions and each element's atoms, are −7.95 for W and 3.97 for Si.", "The remaining notes are on the crystal's structure and ground state.", "The crystal lies 72 meV per atom above another structure of this formula, a measured one (COD 1532195) in space group I4/mmm."]}, "run_times": {"this_property": ["r²SCAN DFPT Γ-point phonons, permittivity and Born charges with their ground state (9 atoms, 245 k-points, 1,152-point k-mesh for the field's response in a reduced basis): 3.4 min on 16 vCPUs (AMD EPYC)."]}}